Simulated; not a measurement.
{"material": "amorphous Y₀.₉Ti₀.₁O₀.₉₄N₀.₄ on monolayer WSe₂", "family": "amorphous insulators on monolayer channels", "design": {"channel": "WSe2", "host": "Y", "guest": "Ti", "share": 0.1, "nitrogen": 0.3}, "what": "band alignment of amorphous Y₀.₉Ti₀.₁O₀.₉₄N₀.₄ and monolayer WSe₂, as the mean of 16 stacks", "method": "A stack is periodic, with one perfect trigonal prismatic sheet of 12 formula units between the two faces of a film of the insulator. The film was melted and quenched alone by the learned potential PET-MAD, with every mass set to 25 u, and four hydrogens on each face, which extra anions balance (two H₂O in an oxide). Restraints kept it within 21 Å, the anions apart, and each hydrogen on an anion near its face. That potential, with D3's dispersion, laid the sheet on the film and set the stack's height. Then r²SCAN+rVV10 relaxed its atoms for up to about eight steps at Γ, and r²SCAN at one other k-point lined up the sheet and the film's middle by the potentials at their atoms. The insulator's edges are medians over 6 cells of the glass alone, which PET-MAD quenched and r²SCAN relaxed. They are from PBE0 with 1/ε∞ of exact exchange, in one snapshot of PET-MAD's zero-point and 300 K vibrations. The sheet is cut from the 2H crystal, as r²SCAN+rVV10 relaxes that. Its edges are the free sheet's in HSE06, each moved as spin–orbit coupling moves r²SCAN's. The code is our DFT code, but for the crystal, the spin–orbit shifts and the glass's ε∞, which are VASP's. The optical permittivity is from r²SCAN in VASP.", "check_against_measurements": {"summary": "This method failed its check, against 20 barriers for holes by photoemission on MoS₂ and WS₂ of one or more layers. A change of insulator was 1.31 eV off (root mean square), where 0.5 was allowed and predicting no change gives 1.28. The values were 1.0 eV off, and the worst, one each of TiO₂ and ZnO, 2.5 eV. Three changes of channel on silica were 0.95 eV off, against 0.57. Six conduction edges by internal photoemission were from 0.4 eV too low to 1.4 eV too high. These figures are from before hydrogen was tethered to the anions in the melt. The channel's gap, which the barrier for electrons subtracts, is unchecked, as are the density, the permittivity and the bonds.", "properties": {}}, "caveats": ["The barriers rest on the dipoles of the film's faces, which the potential and the assumed amount of hydrogen set, and the standard errors leave that out. The potential feels no long-range field, and nothing keeps a film unpolarised. So a stack's barriers are for the film's middle, between faces whose own can differ by 2 eV. An insulator that is grown on a sheet may meet it quite differently, and its screening of the sheet's gap isn't included.", "A stack has a gap if r²SCAN gives it over 0.3 eV at its one k-point. The others are averaged in, and the mean is unsound if they are the majority.", "By our own rule, a cell is partly crystallised if its cations' strongest Bragg peak is over half a perfect crystal's. Glassy ones have 0.15 to 0.4 of it, and some lie between.", "The hybrid's gaps of these glasses can miss those of real films by about 2 eV either way. Silica's is 9.9 eV against a measured 8.9 (Afanas'ev and Stesmans, 2000).", "The quick quench leaves defects in some films, such as molecules of water, or silicon with under four anions."], "percent_of_stacks_with_a_gap": 100.0, "channel_gap_ev": 1.763, "values": {"electron_barrier_ev": 2.295, "hole_barrier_ev": -0.026, "insulator_gap_ev": 4.032, "density_g_cm3": 4.872, "optical_permittivity": 4.629}, "standard_errors_of_sampling": {"electron_barrier_ev": 0.09, "hole_barrier_ev": 0.066, "insulator_gap_ev": 0.064, "density_g_cm3": 0.051, "optical_permittivity": 0.067}, "standard_deviation_between_stacks_ev": 0.19, "with_the_glass_edges_from": {"r2scan": {"electron_barrier_ev": 1.858, "hole_barrier_ev": -0.761}, "hse06": {"electron_barrier_ev": 2.101, "hole_barrier_ev": -0.221}, "dielectric_dependent_pbe0_at_rest": {"electron_barrier_ev": 2.355, "hole_barrier_ev": -0.008}}, "partly_crystallised_but_counted_with_the_rest": {"stacks": "0 of 16", "cells_of_the_glass": "1 of 6"}, "estimate_for_four_sheets": {"how": "No such stack was calculated. Four free sheets' edges are placed by the potentials at their outermost sheet's atoms, in the monolayer's line-up. They are from a 6×6 k-mesh, which can widen the gap by about 0.1 eV.", "electron_barrier_ev": 2.411, "hole_barrier_ev": 0.031, "channel_gap_ev": 1.59}, "definitions": "The barrier for holes is the channel's valence edge less the insulator's, and that for electrons is the insulator's conduction edge less the channel's. By our own rule, the glass's valence edge passes over one filled level for every 20 anions, which in oxides usually puts it 0.2 to 0.7 eV under the highest, and with nitrogen can put it further. Its conduction edge passes over up to as many empty levels that are spread over fewer than ten atoms.", "run_times": ["r²SCAN and HSE06 on the channel in our DFT code, 2 runs (3 to 12 atoms): 24 to 45 s each on 16 vCPUs (AMD EPYC, Intel Xeon).", "melt, quench and vibrations of the glass with PET-MAD, 6 runs (101 atoms): 1,977 to 2,449 s each on 4 vCPUs (AMD EPYC).", "r²SCAN relaxation of the glass in our DFT code, 6 runs (101 atoms): 224 to 475 s each on 16 vCPUs (AMD EPYC, Intel Xeon).", "levels of the glass in our DFT code, once with HSE06 and twice with dielectric-dependent PBE0, 6 runs (101 atoms): 258 to 420 s each on 16 vCPUs (AMD EPYC).", "melt and quench of the film with PET-MAD, 16 runs (129 atoms): 1,129 to 3,115 s each on 4 vCPUs (AMD EPYC, Intel Xeon).", "relaxation of the sheet on the film with PET-MAD and D3, 16 runs (165 atoms): 224 to 1,116 s each on 4 vCPUs (AMD EPYC, Intel Xeon).", "r²SCAN+rVV10 relaxation of the stack in our DFT code, 16 runs (165 atoms): 97 to 572 s each on 16 vCPUs (AMD EPYC, Intel Xeon)."]}